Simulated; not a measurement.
{"formula": "SrBiAuSe3", "space_group": "P2_1/m", "property": "plasma frequency and Fermi velocity", "method": {"name": "r²SCAN+rVV10", "program": "The DFT code and BoltzTraP2 26.3.1", "known_error": "In our tests on 28 metals, its plasma frequencies missed the measured ones by 13% in the median and were mostly too high, most of all in the magnets Fe and FeSn, at 1.7 and 2.6 times the measured."}, "notes": ["BoltzTraP2 interpolated the bands from 3783 irreducible k-points. The sums over the Fermi surface are at 300 K, without spin–orbit coupling. The plasma frequency is Drude's, unscreened. All electrons are taken to have one mean free path λ, which isn't calculated. Correlations that make electrons heavier are left out."], "caution": "Some of these results are doubtful; see the notes after them.", "values": {"plasma_frequency_eV": 1.51, "rms_fermi_velocity_1e5_m_per_s": 5.76, "resistivity_times_mean_free_path_1e-16_ohm_m2": 125, "lowest_plasma_frequency_eV": 0.13, "highest_plasma_frequency_eV": 2.13, "resistivity_times_mean_free_path_along_best_axis_1e-16_ohm_m2": 63.3, "resistivity_times_mean_free_path_along_worst_axis_1e-16_ohm_m2": null}, "structure": {"cell": {"a": 8.327, "b": 4.065, "c": 10.296, "beta": 116.72}, "sites": [["Sr", "2e", 0.2655, 0.25, 0.2471], ["Bi", "2e", 0.7377, 0.25, 0.1586], ["Au", "2e", 0.1091, 0.25, 0.5021], ["Se", "2e", 0.0604, 0.25, 0.8937], ["Se", "2e", 0.5398, 0.25, 0.8624], ["Se", "2e", 0.6948, 0.25, 0.4924]], "relaxed_in": "r²SCAN+rVV10", "starting_structure": "a calculated one from the Alexandria database"}, "ground_state": {"method": "r²SCAN+rVV10", "program": "dft", "energy_above_hull_meV_per_atom": 68, "magnetic_order": "none"}, "notes_on_the_results": {"notes": ["The plasma frequency is 2.13 eV along b, 1.53 along a and 0.13 normal to the ab plane, with a root mean square of 1.51. On their own k-mesh, these sums have 0.069 states per eV and atom at the Fermi level.", "The resistivity times λ is 63.3 × 10⁻¹⁶ Ω m² along b, 121 along a and 16000 normal to the ab plane, with a harmonic mean of 125. A product of over 999 isn't given as a value, since it is only rough, and the k-mesh's noise can make it far too low.", "A plasma frequency under 0.2 eV may be mostly the k-mesh's noise.", "The remaining notes are on the crystal's structure and ground state.", "The crystal's relaxation moved far from the starting structure."]}, "run_times": {"this_property": ["r²SCAN+rVV10 single point with band energies, 11 runs (12 atoms, 144 k-points): from 16 s (bands at 72 k-points) to 79 s (bands at 1,261 k-points) on 16 vCPUs (AMD EPYC), summing to 8.2 min.", "BoltzTraP2, band interpolation and Boltzmann transport, 4 runs (12 atoms, 2 bands): from 2 s (72 irreducible k-points) to 8 s (1,357 irreducible k-points) on 4 vCPUs (AMD EPYC), summing to 14 s.", "BoltzTraP2, band interpolation and Boltzmann transport (12 atoms, 2 bands, 3,783 irreducible k-points): 44 s on 32 vCPUs (AMD EPYC).", "Together these used 2.6 vCPU-hours."]}}